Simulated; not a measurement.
{"formula": "In2TeSe4", "space_group": "I4/m", "property": "surface energy and band edges", "of": {"face": "(1 0 1)", "termination": "Se, with In at 0.38 Å beneath it as cut"}, "method": {"name": "r²SCAN+rVV10 on a slab, with HSE06 for the band edges that are marked so", "program": "dft", "known_error": "In our tests on ten faces, ionisation energies were on average 0.4 eV off in HSE06 and 0.8 in r²SCAN, and up to 1.1 and 1.7 too low (MgO), and seven faces' affinities 0.3 and 0.4 eV off on average, and up to 0.9 and 1.2; the surface energy is untested."}, "notes": ["The band edges are the crystal's own, and leave out the face's states in the gap.", "The cut breaks 5.1 In–Se (2.62 Å) bonds per nm², for the two new faces together.", "The slab is bare and stoichiometric. A learned potential (PET-OMat) chose its cut and starting positions, from which r²SCAN+rVV10 relaxed it, with its middle held. A reconstruction may have been missed.", "The values leave out spin–orbit coupling.", "The remaining notes are on the crystal's structure and ground state.", "The gap in r²SCAN+rVV10 is typically 20 to 30% too narrow, by our tests."], "caution": "Some of these results are doubtful; see the notes after them.", "structure": {"cell": {"a": 7.566, "c": 6.965}, "sites": [["In", "4d", 0, 0.5, 0.25], ["Te", "2a", 0, 0, 0], ["Se", "8h", 0.1891, 0.3236, 0]], "relaxed_in": "r²SCAN+rVV10", "starting_structure": "a calculated one from the Alexandria database", "slab": {"atoms": 28, "thickness_A": 20.5, "surface_cell": {"a": 6.38, "b": 6.38, "gamma": 107.3}}}, "values": {"surface_energy_J_per_m2": 0.46, "ionisation_energy_eV": 5.91, "electron_affinity_eV": 4.3, "ionisation_energy_hse06_eV": 6.17, "electron_affinity_hse06_eV": 4.12, "gap_at_face_eV": 1.49, "filled_surface_states_above_valence_top_eV": 0.13, "tensile_surface_stress_averaged_over_directions_N_per_m": -0.3, "outer_atoms_move_out_from_slab_middle_A": {"Se": 0.26}}, "ground_state": {"method": "r²SCAN+rVV10", "program": "dft", "energy_above_hull_meV_per_atom": 0, "magnetic_order": "none"}, "notes_on_the_results": {"notes": ["Relaxing forms new In–Se bonds of 2.84 Å in place of severed ones.", "It moves In atoms by up to 1.1 Å, so the values are of a face that has rearranged, and may no longer end as it was cut."]}, "run_times": {"this_property": ["The learned potential PET-OMat, first guess at the structure, which DFT may not use (7 atoms): 8 s on 4 vCPUs (AMD EPYC).", "The learned potential PET-OMat, screening and relaxations of candidate slabs, 3 runs (at most 128 atoms): from 44 s (1 face) to 4.4 min (13 faces) on 16 vCPUs, summing to 6.5 min.", "r²SCAN+rVV10 relaxation in a fixed cell, 6 runs (cell with vacuum): from 20 s (21 atoms, 9 k-points, 6 steps) to 47 s (56 atoms, 6 k-points, 4 steps) on 16 vCPUs (AMD EPYC), summing to 3.0 min.", "r²SCAN+rVV10 single point, 7 runs (cell with vacuum): from 17 s (28 atoms, 9 k-points) to 30 s (56 atoms, 6 k-points) on 16 vCPUs (AMD EPYC), summing to 2.5 min.", "r²SCAN+rVV10 single point, 5 runs: from 10 s (7 atoms, 63 k-points) to 30 s (28 atoms, 4 k-points, cell with vacuum) on 4 vCPUs (AMD EPYC), summing to 94 s.", "r²SCAN+rVV10 single point with band energies, 3 runs (cell with vacuum): from 34 s (28 atoms, 16 k-points, bands at 20 k-points) to 64 s (56 atoms, 6 k-points, bands at 14 k-points) on 16 vCPUs (AMD EPYC), summing to 2.4 min.", "r²SCAN+rVV10 single point with band energies, 2 runs (7 atoms, bands at 1 k-point): 5 s (45 k-points) and 8 s (32 k-points) on 4 vCPUs (AMD EPYC).", "HSE06 single point with band energies (7 atoms, 45 k-points, bands at 8 k-points): 32 s on 16 vCPUs (AMD EPYC).", "HSE06 single point, 3 runs (4 k-points, cell with vacuum): from 4.2 min (21 atoms) to 37 min (42 atoms) on 16 vCPUs (AMD EPYC), summing to 50 min.", "Together these used 17 vCPU-hours.", "These runs were for 3 cuts of its faces together."]}}